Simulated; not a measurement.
{"formula": "AgMnBrCl6", "space_group": "C2", "property": "electric field gradients and quadrupole couplings", "method": {"name": "r²SCAN+U+rVV10 (U = 1.7 eV on Mn)", "program": "dft", "known_error": "In our tests on 74 crystals, none a known magnet or with a U, 83 quadrupole couplings lay typically 10% from the measured ones, but small ones can be far off, and in four salts with nearly degenerate d orbitals Fe's Mössbauer splittings were mostly 1.6 to 3 times too large."}, "notes": ["The gradients are for atoms at rest. Vzz is the tensor's principal value of largest size. A coupling is the size of eQVzz/h, for the isotope's tabulated quadrupole moment Q (Stone, IAEA, INDC(NDS)-0833, 2021). A site's number counts its element's sites in the structure's order.", "The gradients are those of the magnetic state, whose order, uneven filling of the orbitals or slight distortion can give a site a gradient or an asymmetry that the structure's symmetry forbids. Where it makes a site's atoms differ, the largest is given. An NQR line leaves out the hyperfine field of that order, which would split it.", "The remaining notes are on the crystal's structure and ground state.", "r²SCAN+U+rVV10 can choose the wrong magnetic order, or give one to a crystal that really has none."], "caution": "The crystal's structure or ground state is in some doubt; see the notes after the results.", "structure": {"cell": {"a": 6.578, "b": 10.619, "c": 7.425, "beta": 90.67}, "sites": [["Ag", "2a", 0, 0, 0], ["Mn", "2a", 0, 0.3269, 0], ["Br", "2b", 0, 0.4907, 0.5], ["Cl", "4c", 0.1283, 0.1652, 0.7999], ["Cl", "4c", 0.1307, 0.4983, 0.8013], ["Cl", "4c", 0.198, 0.8328, 0.8425]], "relaxed_in": "r²SCAN+U+rVV10 (U = 1.7 eV on Mn)", "starting_structure": "a calculated one from the Alexandria database"}, "values": {"sites": {"Ag": {"Vzz_1e21_V_per_m2": -5.88, "asymmetry": 0.12}, "Mn": {"Vzz_1e21_V_per_m2": 4.59, "asymmetry": 0.02, "isotope": "55Mn", "quadrupole_coupling_size_MHz": 36.6, "highest_NQR_line_MHz": 11.0}, "Br": {"Vzz_1e21_V_per_m2": 127, "asymmetry": 0.03, "isotope": "79Br", "quadrupole_coupling_size_MHz": 947, "highest_NQR_line_MHz": 474}, "Cl1": {"Vzz_1e21_V_per_m2": -14.5, "asymmetry": 0.65, "Vzz_axis": "at 89° to its shortest bond (to Mn)", "isotope": "35Cl", "quadrupole_coupling_size_MHz": 28.7, "highest_NQR_line_MHz": 15.3}, "Cl2": {"Vzz_1e21_V_per_m2": 21.1, "asymmetry": 0.61, "Vzz_axis": "towards a neighbouring Br", "isotope": "35Cl", "quadrupole_coupling_size_MHz": 41.7, "highest_NQR_line_MHz": 22.1}, "Cl3": {"Vzz_1e21_V_per_m2": -17.3, "asymmetry": 0.62, "Vzz_axis": "at 88° to its shortest bond (to Mn)", "isotope": "35Cl", "quadrupole_coupling_size_MHz": 34.2, "highest_NQR_line_MHz": 18.2}}}, "ground_state": {"method": "r²SCAN+U+rVV10", "program": "dft", "energy_above_hull_meV_per_atom": 61, "magnetic_order": "antiferromagnetic"}, "notes_on_the_results": {"notes": ["By Löwdin's projections, Cl1's p orbital along the axis of Vzz holds 1.97 electrons, and the two across it 1.75 each on average; Cl2's p orbital along the axis of Vzz holds 1.53 electrons, and the two across it 1.90 each on average; Cl3's p orbital along the axis of Vzz holds 1.97 electrons, and the two across it 1.72 each on average. These counts move charge from anions to cations, so they compare only between sites with like neighbours, and to about 0.03 electron. In our tests such counts followed large changes of a gradient, but not always those of about 10%.", "The remaining notes are on the crystal's structure and ground state.", "The electrons with a U may settle in several states, and this is the lowest that a search found in this cell.", "The crystal has moments on Ag, which has no U, and in our tests on such compounds so narrow a gap in r²SCAN+U+rVV10 was typically a seventh of HSE06's."]}, "run_times": {"this_property": ["r²SCAN+U+rVV10 single point with electric field gradients (18 atoms, 192 k-points, spin-polarised): 80 s on 16 vCPUs (Intel Xeon).", "r²SCAN+U+rVV10 single point (18 atoms, 192 k-points, spin-polarised): 43 s on 16 vCPUs (AMD EPYC).", "Together these used 33 vCPU-minutes."]}}